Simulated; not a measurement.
{"material": "amorphous SiO₂/largely crystalline HfO₂ with an oxide layer of 75% Be and 25% Ge", "family": "dipole layers between amorphous silica and largely crystalline hafnia", "design": {"dopant": "Be", "codopant": "Ge", "share": 25}, "added_cations_1e14_per_cm2": {"Be": 5.44, "Ge": 1.81}, "method": "Learned potentials made this structure. NEP89 quenched the two films, and PET-MAD relaxed them, and then, with every mass set to 25 u, melted the middle of the stack at 5000 K, held it at 3200 K for 4.5 ps, cooled it to 1400 K in 9 ps and then to 100 K, and relaxed it. r²SCAN at 500 eV (PAW, Γ point, dipole correction) then relaxed it for up to 12 steps, towards 0.12 eV/Å. Atoms tagged 0 stayed where the potentials put them, and those tagged 2 moved as one body. The undoped stacks' and crystalline oxides' values were calculated beforehand in the DFT code, with the same PAW files. A threshold shift is the vacuum step of a blank, which is the same stack with a layer of HfO₂, less this stack's.", "check_against_measurements": "This method missed its check: for six elements, differences between mean shifts were 0.32 V off, where 0.25 was allowed and predicting no change gives 0.44. That supports a large change's direction, and not its size. The other quantities are unchecked. No measured shift was compared for Be. No measured shift was compared for Ge.", "limits": "There is no silicon channel, gate metal or fixed charge, and the layer was put at the interface by hand. The potentials have no explicit long-range electrostatics. PET-MAD's energies favour large dipoles more than r²SCAN's do, so it probably exaggerates differences between layers. The slab's free faces can set its gap. The melt's height is fixed by an assumed volume for each oxide, which the added thickness mostly repeats.", "note": "This is one small glass. Its step scatters from glass to glass by 0.6 to 1.2 V, depending on the layer, so only the mean of many is a prediction. A state's shares are as the DFT code divides it among the atoms, and another division would give other shares.", "zero_of_the_shifts": "The blank only adds HfO₂ to HfO₂, which should shift nothing, yet its vacuum step lies 0.26 ± 0.05 V from that of the stack with no layer, for an unknown cause. So the zero of these shifts is unsure by about that much, and those from the blank were mostly more negative than the measured ones.", "threshold_shift_of_all_cells_V": {"mean": 0.095, "standard_error": 0.079, "cells": 124, "mean_from_the_stack_with_no_layer": 0.355}, "r2SCAN": {"vacuum_step_hafnia_less_silica_eV": -1.307, "slab_gap_eV": 4.105, "highest_filled_state_shares": {"O": 0.96, "Si": 0.03, "Hf": 0.0, "Be": 0.02, "Ge": 0.0}, "lowest_empty_state_shares": {"O": 0.42, "Si": 0.01, "Hf": 0.53, "Be": 0.01, "Ge": 0.03}, "threshold_shift_V": 0.511, "largest_force_left_eV_per_angstrom": 0.41, "dopants": {"Be": {"effective_coordination_number": 3.31, "oxygen_bond_angstrom": 1.594, "share_of_its_oxygens_on_Si": 0.41, "share_of_its_oxygens_on_Hf": 0.71}, "Ge": {"effective_coordination_number": 3.84, "oxygen_bond_angstrom": 1.748, "share_of_its_oxygens_on_Si": 0.62, "share_of_its_oxygens_on_Hf": 0.38}}, "Si_O_Si_bridges": 41, "oxygens_on_one_Si": 14, "O_O_bonds": 0}, "structure_from_the_learned_potentials": {"cell_angstrom": [10.5, 10.5, 28.0], "elements": "O Si O O Si O O O Si O O O Si Si O O Si O O Si Si Si O O O O O O O Si Si O O Si O Si Si O Si O O O O O O O Si O O Si O Si O Si O Si O O O Si O O O Si O O Si Si O O O O O O Hf O O Hf O Hf O Hf O O Hf O O O O O O Hf O O Hf Hf O O Hf O Hf O O O O O O Hf Hf Hf O Hf O Hf Hf O Hf O O O O Hf O O O Hf Hf O O Hf O O O Hf O O Hf O O O Hf O O O O Be O O O O Ge Be O Be Be Be Ge O O O Be O", "tags": "111010011110011110000000011011011100110100001000111110100110100100001011222122221211212122112121111122112111112221121122112212211222121112221221111111111111111111", "positions_angstrom": [[9.542, 6.526, 11.194], [9.936, 8.111, 14.15], [5.97, 6.136, 9.224], [5.727, 4.44, 7.377], [3.169, 7.298, 14.433], [9.86, 3.636, 5.977], [4.069, 10.345, 7.716], [7.0, 8.634, 10.508], [2.154, 1.086, 11.005], [6.863, 3.744, 9.702], [7.219, 6.902, 15.486], [3.89, 1.062, 5.373], [5.192, 7.603, 6.161], [7.019, 2.147, 13.335], [0.792, 4.924, 10.006], [3.179, 5.885, 9.341], [1.582, 6.183, 9.359], [2.062, 2.992, 5.726], [9.553, 6.292, 6.135], [6.739, 4.906, 8.535], [4.602, 10.347, 6.171], [10.162, 10.208, 6.603], [0.714, 2.523, 7.914], [4.682, 3.587, 5.289], [3.867, 2.398, 7.632], [8.547, 8.899, 14.066], [3.807, 0.233, 14.574], [0.279, 1.008, 5.806], [8.863, 2.105, 9.353], [8.336, 8.64, 9.507], [3.622, 2.554, 6.012], [1.28, 7.494, 10.308], [5.419, 2.124, 13.071], [7.606, 9.856, 14.945], [6.201, 0.14, 6.338], [4.479, 6.776, 9.005], [10.452, 7.891, 11.167], [0.686, 1.463, 10.343], [4.22, 1.172, 8.658], [2.198, 10.069, 11.484], [7.399, 4.626, 5.401], [4.439, 8.884, 5.463], [8.222, 4.952, 7.848], [5.248, 6.187, 5.367], [5.414, 0.364, 9.618], [1.017, 6.368, 7.843], [5.783, 4.693, 5.784], [9.318, 7.638, 8.471], [0.569, 4.843, 12.574], [10.22, 5.047, 11.219], [4.834, 9.594, 11.906], [5.475, 9.374, 10.447], [0.316, 8.716, 15.322], [8.778, 4.847, 6.302], [7.417, 0.822, 14.277], [7.301, 9.563, 6.841], [8.658, 9.953, 6.062], [3.155, 1.513, 9.809], [2.772, 8.536, 13.457], [10.303, 7.266, 7.227], [7.584, 2.065, 11.794], [10.142, 0.188, 8.157], [4.367, 7.405, 7.532], [8.042, 2.931, 10.491], [7.586, 9.566, 8.444], [0.325, 8.695, 6.573], [10.347, 1.604, 8.925], [0.586, 2.57, 6.298], [9.049, 4.003, 11.133], [6.732, 8.081, 6.438], [9.532, 9.058, 10.536], [4.508, 8.143, 9.886], [8.736, 9.481, 20.696], [5.237, 6.758, 20.896], [1.738, 8.232, 22.281], [7.017, 5.384, 19.057], [3.479, 1.837, 22.705], [10.484, 0.396, 21.175], [5.23, 4.229, 20.699], [10.484, 5.645, 21.182], [8.25, 4.894, 16.61], [5.239, 8.232, 22.286], [3.46, 5.41, 19.085], [0.363, 8.12, 18.509], [6.985, 0.394, 21.182], [3.302, 8.207, 18.725], [6.983, 1.834, 22.71], [0.665, 0.947, 14.898], [10.487, 9.528, 22.648], [1.735, 6.758, 20.894], [9.744, 6.492, 14.587], [8.73, 4.067, 18.526], [1.734, 1.508, 20.889], [9.025, 7.158, 17.294], [8.731, 2.981, 22.286], [1.762, 9.612, 18.636], [3.576, 0.202, 19.068], [7.112, 8.232, 18.778], [6.969, 1.371, 17.363], [5.461, 2.644, 16.974], [1.731, 2.98, 22.283], [6.99, 9.528, 22.659], [2.152, 6.01, 14.411], [10.404, 0.04, 18.943], [3.486, 7.088, 22.705], [5.136, 5.423, 17.202], [10.4, 3.003, 18.287], [5.268, 3.986, 18.595], [0.125, 2.318, 16.188], [1.877, 9.876, 15.014], [10.483, 1.833, 22.706], [3.485, 5.645, 21.18], [8.736, 6.758, 20.894], [3.57, 1.817, 16.89], [1.68, 4.183, 18.533], [8.734, 1.511, 20.893], [3.498, 6.715, 17.444], [10.348, 5.44, 19.056], [3.489, 9.53, 22.657], [10.488, 7.086, 22.71], [3.487, 2.718, 15.067], [8.972, 9.025, 18.434], [5.242, 9.479, 20.7], [5.235, 1.507, 20.896], [8.54, 2.412, 16.514], [8.738, 8.232, 22.283], [6.984, 5.644, 21.184], [10.49, 3.969, 15.152], [2.209, 0.11, 16.88], [3.484, 0.394, 21.179], [6.974, 4.276, 22.66], [1.741, 9.479, 20.696], [7.127, 2.857, 18.78], [5.231, 2.982, 22.285], [6.87, 0.219, 18.982], [6.109, 9.167, 14.848], [5.192, 9.37, 18.594], [8.725, 4.231, 20.702], [6.988, 7.084, 22.711], [1.731, 4.229, 20.7], [6.829, 6.686, 17.474], [10.476, 4.276, 22.656], [3.48, 4.279, 22.657], [8.074, 10.063, 16.541], [1.86, 2.958, 16.888], [8.062, 3.671, 15.584], [5.231, 7.912, 17.182], [7.534, 3.393, 14.206], [4.692, 6.86, 14.412], [2.616, 1.964, 12.367], [3.82, 1.838, 13.633], [0.159, 6.64, 17.996], [1.564, 5.881, 17.356], [5.987, 7.54, 14.826], [8.656, 6.331, 15.858], [4.983, 10.074, 15.378], [0.59, 5.286, 14.225], [2.869, 8.047, 15.891], [0.208, 8.187, 12.742], [3.518, 2.95, 18.614], [3.349, 9.317, 12.16], [5.185, 0.146, 16.84]]}, "structure_after_r2SCAN": {"cell_angstrom": [10.5, 10.5, 28.0], "elements": "O Si O O Si O O O Si O O O Si Si O O Si O O Si Si Si O O O O O O O Si Si O O Si O Si Si O Si O O O O O O O Si O O Si O Si O Si O Si O O O Si O O O Si O O Si Si O O O O O O Hf O O Hf O Hf O Hf O O Hf O O O O O O Hf O O Hf Hf O O Hf O Hf O O O O O O Hf Hf Hf O Hf O Hf Hf O Hf O O O O Hf O O O Hf Hf O O Hf O O O Hf O O Hf O O O Hf O O O O Be O O O O Ge Be O Be Be Be Ge O O O Be O", "tags": "111010011110011110000000011011011100110100001000111110100110100100001011222122221211212122112121111122112111112221121122112212211222121112221221111111111111111111", "positions_angstrom": [[9.589, 6.626, 11.206], [9.929, 8.295, 14.017], [5.972, 6.139, 9.224], [5.727, 4.44, 7.377], [3.164, 7.381, 14.044], [9.86, 3.636, 5.977], [4.069, 10.345, 7.716], [7.027, 8.672, 10.506], [2.106, 1.351, 11.041], [6.809, 3.712, 9.654], [7.194, 7.055, 15.085], [3.89, 1.062, 5.373], [5.192, 7.603, 6.161], [7.087, 2.338, 13.172], [0.814, 4.996, 10.026], [3.183, 5.905, 9.361], [1.595, 6.232, 9.352], [2.062, 2.992, 5.726], [9.553, 6.292, 6.135], [6.739, 4.906, 8.535], [4.602, 10.347, 6.171], [10.162, 10.208, 6.603], [0.714, 2.523, 7.914], [4.682, 3.587, 5.289], [3.867, 2.398, 7.632], [8.535, 9.066, 13.802], [3.765, 0.331, 14.043], [0.279, 1.008, 5.806], [8.854, 2.125, 9.257], [8.355, 8.655, 9.491], [3.622, 2.554, 6.012], [1.307, 7.592, 10.24], [5.494, 2.449, 12.893], [7.525, 9.976, 14.657], [6.201, 0.14, 6.338], [4.479, 6.776, 9.005], [10.485, 7.984, 11.101], [0.634, 1.58, 10.368], [4.22, 1.172, 8.658], [2.103, 10.52, 11.982], [7.399, 4.626, 5.401], [4.439, 8.884, 5.463], [8.222, 4.952, 7.848], [5.248, 6.187, 5.367], [5.496, 0.463, 9.521], [1.017, 6.368, 7.843], [5.783, 4.693, 5.784], [9.318, 7.638, 8.471], [0.466, 4.819, 12.56], [10.197, 5.111, 11.192], [4.841, 9.83, 11.735], [5.522, 9.444, 10.342], [0.309, 9.027, 15.11], [8.778, 4.847, 6.302], [7.298, 1.015, 14.183], [7.301, 9.563, 6.841], [8.658, 9.953, 6.062], [3.064, 1.27, 9.756], [2.773, 8.426, 12.916], [10.303, 7.266, 7.227], [7.677, 2.062, 11.676], [10.142, 0.188, 8.157], [4.367, 7.405, 7.532], [8.053, 2.963, 10.387], [7.586, 9.566, 8.444], [0.325, 8.695, 6.573], [10.347, 1.604, 8.925], [0.586, 2.57, 6.298], [8.996, 4.133, 10.945], [6.732, 8.081, 6.438], [9.561, 9.141, 10.467], [4.553, 8.185, 9.846], [8.641, 9.826, 20.213], [5.141, 7.103, 20.413], [1.642, 8.578, 21.798], [6.948, 5.641, 18.611], [3.383, 2.182, 22.222], [10.388, 0.741, 20.692], [5.134, 4.574, 20.216], [10.388, 5.99, 20.699], [8.304, 5.092, 16.261], [5.143, 8.577, 21.803], [3.342, 5.776, 18.621], [0.278, 8.401, 18.102], [6.889, 0.739, 20.7], [3.202, 8.554, 18.192], [6.887, 2.179, 22.227], [0.554, 1.206, 14.321], [10.391, 9.873, 22.166], [1.639, 7.103, 20.41], [9.794, 6.668, 14.413], [8.736, 4.251, 18.113], [1.638, 1.854, 20.406], [8.933, 7.431, 16.906], [8.635, 3.326, 21.803], [1.632, 9.9, 18.105], [3.446, 0.563, 18.513], [6.992, 8.5, 18.373], [6.935, 1.654, 16.893], [5.368, 2.847, 16.624], [1.636, 3.325, 21.8], [6.894, 9.873, 22.176], [2.179, 6.052, 14.183], [10.285, 0.362, 18.382], [3.391, 7.433, 22.222], [5.063, 5.68, 16.766], [10.433, 3.23, 18.077], [5.245, 4.252, 18.145], [0.228, 2.194, 16.003], [1.751, 10.151, 14.252], [10.388, 2.178, 22.223], [3.389, 5.99, 20.697], [8.64, 7.104, 20.412], [3.487, 2.01, 16.7], [1.604, 4.503, 18.092], [8.638, 1.856, 20.41], [3.412, 6.998, 16.966], [10.264, 5.743, 18.589], [3.393, 9.876, 22.174], [10.392, 7.431, 22.227], [3.446, 2.796, 14.831], [8.864, 9.278, 18.023], [5.146, 9.824, 20.217], [5.139, 1.852, 20.413], [8.67, 2.544, 16.27], [8.642, 8.577, 21.8], [6.888, 5.989, 20.701], [10.342, 4.026, 15.044], [1.904, 0.509, 16.339], [3.388, 0.74, 20.696], [6.879, 4.622, 22.177], [1.645, 9.824, 20.213], [7.075, 3.114, 18.336], [5.135, 3.327, 21.802], [6.765, 0.515, 18.511], [6.047, 9.289, 14.462], [5.13, 9.634, 18.11], [8.63, 4.576, 20.219], [6.893, 7.429, 22.228], [1.636, 4.574, 20.216], [6.752, 6.934, 17.066], [10.381, 4.621, 22.173], [3.384, 4.624, 22.174], [8.007, 10.19, 16.229], [1.817, 3.218, 16.522], [8.548, 3.863, 15.211], [5.169, 8.153, 16.746], [7.73, 3.553, 13.954], [4.681, 6.926, 14.074], [2.767, 2.459, 12.068], [3.89, 2.074, 13.37], [0.055, 6.937, 17.546], [1.44, 6.19, 16.861], [5.958, 7.658, 14.417], [8.605, 6.5, 15.54], [4.876, 10.198, 14.954], [0.586, 5.352, 14.183], [2.861, 8.313, 15.384], [0.256, 8.414, 12.638], [3.451, 3.298, 18.279], [3.408, 9.556, 12.08], [5.091, 0.352, 16.368]]}, "run_times": ["melt and quench of 2 cells with the learned potential PET-MAD, 64 runs (162 atoms): 2,275 to 5,627 s each on 4 vCPUs (AMD EPYC, Intel Xeon).", "r²SCAN relaxation, 128 runs (162 atoms): 109 to 960 s each on 16 vCPUs (AMD EPYC, Intel Xeon).", "HSE06 single point, 4 runs (162 atoms): 334 to 816 s each on 16 vCPUs (AMD EPYC, Intel Xeon)."]}